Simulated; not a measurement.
{"formula": "Pr2Pt3Si5", "space_group": "Ibam", "property": "Bader charges", "method": {"name": "r²SCAN, with Bader's analysis of the density", "program": "our DFT code", "known_error": "In our tests on ten compounds of lanthanides with 4f in the core, our DFT code's charge on the lanthanide was 0.03 to 0.08 e higher than VASP's, and no other element's differed by more."}, "notes": ["Sites are numbered by element in the order of the structure's list, and are given only where an element's atoms differ by 0.05 e or more.", "A Bader charge is not an oxidation state: in a salt it's usually smaller, and in an alloy it also counts how the atoms share the space.", "Our own script averages the atoms' charges, and gives any maximum of the density on a bond between two like atoms of a non-metal or metalloid to those atoms.", "Electrons between the atoms, as in an electride, count as an atom's unless the density has a maximum there.", "The values leave out spin–orbit coupling.", "The remaining notes are on the crystal's structure and ground state.", "Pr is calculated as trivalent, with its 4f electrons held in the core, so their moment and levels are left out. Its PAW file is pslibrary's, regenerated with an added f projector that was set by agreement with VASP.", "The ground state's values with spin–orbit coupling are our DFT code's without it, plus the changes that VASP finds in r²SCAN, since our DFT code can't add it with our PAW files that hold 4f electrons in the core."], "structure": {"cell": {"a": 9.995, "b": 11.649, "c": 6.106}, "sites": [["Pr", "8j", 0.2333, 0.3712, 0], ["Pt", "4a", 0, 0, 0.25], ["Pt", "8j", 0.1103, 0.6355, 0], ["Si", "4b", 0.5, 0, 0.25], ["Si", "8g", 0, 0.2301, 0.25], ["Si", "8j", 0.1474, 0.1135, 0]], "relaxed_in": "r²SCAN", "starting_structure": "a calculated one from the Materials Project"}, "values": {"mean_charges_e": {"Pr": 1.6, "Pt": -1.7, "Si": 0.38}, "charges_of_unlike_sites_e": {"Pt1": -1.32, "Pt2": -1.89, "Si1": 0.77, "Si2": 0.36, "Si3": 0.21}, "mean_basin_volumes_Å3": {"Pr": 19.0, "Pt": 23.2, "Si": 14.0}}, "ground_state": {"method": "r²SCAN", "program": "our DFT code", "energy_above_hull_meV_per_atom": 0, "magnetic_order_without_4f_moments": "none"}, "run_times": {"this_property": ["Our DFT code, r²SCAN single point with Bader charges (20 atoms, 288 k-points): 24 s on 16 vCPUs (AMD EPYC)."]}}